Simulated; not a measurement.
{"material": "amorphous SiO₂/largely crystalline HfO₂ with an oxide layer of 50% Ge and 50% Sr", "family": "dipole layers between amorphous silica and largely crystalline hafnia", "design": {"dopant": "Ge", "codopant": "Sr", "share": 50}, "added_cations_1e14_per_cm2": {"Ge": 3.63, "Sr": 3.63}, "method": "Learned potentials made this structure. NEP89 quenched the two films, and PET-MAD relaxed them, and then, with every mass set to 25 u, melted the middle of the stack at 5000 K, held it at 3200 K for 4.5 ps, cooled it to 1400 K in 9 ps and then to 100 K, and relaxed it. r²SCAN at 500 eV (PAW, Γ point, dipole correction) then relaxed it for up to 12 steps, towards 0.12 eV/Å. Atoms tagged 0 stayed where the potentials put them, and those tagged 2 moved as one body. The undoped stacks' and crystalline oxides' values were calculated beforehand in the DFT code, with the same PAW files. A threshold shift is the vacuum step of a blank, which is the same stack with a layer of HfO₂, less this stack's.", "check_against_measurements": "This method missed its check: for six elements, differences between mean shifts were 0.32 V off, where 0.25 was allowed and predicting no change gives 0.44. That supports a large change's direction, and not its size. The other quantities are unchecked. No measured shift was compared for Ge. Measured with Sr alone, in other stacks: the most negative of five caps of unknown dose (Kirsch et al., Applied Physics Letters, 2008), whose shifts were 0.25 to 0.6 V in size (Sivasubramani et al., VLSI Symposium 2007).", "limits": "There is no silicon channel, gate metal or fixed charge, and the layer was put at the interface by hand. The potentials have no explicit long-range electrostatics. PET-MAD's energies favour large dipoles more than r²SCAN's do, so it probably exaggerates differences between layers. The slab's free faces can set its gap. The melt's height is fixed by an assumed volume for each oxide, which the added thickness mostly repeats.", "note": "This is one small glass. Its step scatters from glass to glass by 0.6 to 1.2 V, depending on the layer, so only the mean of many is a prediction. A state's shares are as the DFT code divides it among the atoms, and another division would give other shares.", "zero_of_the_shifts": "The blank only adds HfO₂ to HfO₂, which should shift nothing, yet its vacuum step lies 0.26 ± 0.05 V from that of the stack with no layer, for an unknown cause. So the zero of these shifts is unsure by about that much, and those from the blank were mostly more negative than the measured ones.", "threshold_shift_of_all_cells_V": {"mean": -0.64, "standard_error": 0.074, "cells": 128, "mean_from_the_stack_with_no_layer": -0.375}, "r2SCAN": {"vacuum_step_hafnia_less_silica_eV": -1.291, "slab_gap_eV": 4.121, "highest_filled_state_shares": {"O": 0.95, "Si": 0.01, "Hf": 0.02, "Sr": 0.01, "Ge": 0.01}, "lowest_empty_state_shares": {"O": 0.47, "Si": 0.0, "Hf": 0.49, "Sr": 0.02, "Ge": 0.02}, "threshold_shift_V": 0.061, "largest_force_left_eV_per_angstrom": 0.786, "dopants": {"Ge": {"effective_coordination_number": 4.18, "oxygen_bond_angstrom": 1.792, "share_of_its_oxygens_on_Si": 0.12, "share_of_its_oxygens_on_Hf": 0.76}, "Sr": {"effective_coordination_number": 5.31, "oxygen_bond_angstrom": 2.529, "share_of_its_oxygens_on_Si": 0.06, "share_of_its_oxygens_on_Hf": 0.82}}, "Si_O_Si_bridges": 47, "oxygens_on_one_Si": 3, "O_O_bonds": 0}, "structure_from_the_learned_potentials": {"cell_angstrom": [10.5, 10.5, 29.0], "elements": "O Si O O Si Si O O O O O Si O Si O Si O O Si O O O O Si Si O Si O Si O Si O O O Si Si O O Si O O O Si O Si O Si Si Si O O O Si Si O O O Si O O O O O O O Si O O O O O O O O O Hf Hf O O O O O O O O Hf O O O O O O O Hf O O O O O O Hf Hf O O O O Hf O Hf Hf O O O Hf Hf O O O O Hf O O O Hf O Hf O O O Hf Hf Hf O Hf O Hf O Hf Hf Hf Hf O O Hf Sr O Sr Ge O Sr O O O O O Ge O Sr O O Ge O Ge O", "tags": "10000011001001100010110110111100101010111001000100110000111000100000101021221112222212211222121221111221111112211112122111212222222222111122111111111111111111111111", "positions_angstrom": [[8.359, 9.505, 9.572], [5.124, 1.172, 6.176], [5.323, 3.706, 8.514], [8.865, 1.651, 5.879], [7.66, 2.62, 6.398], [10.136, 1.412, 6.849], [8.259, 1.4, 12.975], [4.004, 0.371, 10.253], [8.237, 4.099, 6.145], [4.528, 6.225, 8.52], [0.452, 8.488, 12.24], [8.641, 9.618, 8.006], [7.549, 8.554, 5.154], [3.289, 1.343, 12.962], [2.975, 2.702, 12.08], [0.167, 6.698, 8.54], [8.772, 8.165, 7.304], [3.753, 8.69, 8.981], [2.952, 10.036, 9.361], [9.89, 0.076, 7.727], [9.867, 4.355, 10.154], [4.856, 1.017, 12.579], [0.75, 8.021, 7.744], [9.877, 7.468, 11.532], [1.126, 9.916, 11.784], [2.434, 0.303, 8.04], [7.298, 8.753, 10.538], [8.299, 7.969, 11.564], [2.212, 3.586, 10.901], [3.346, 4.307, 9.954], [5.025, 7.752, 8.564], [9.002, 6.321, 5.336], [6.127, 1.772, 10.246], [10.246, 2.674, 7.878], [9.501, 1.718, 11.949], [6.013, 2.256, 8.711], [7.913, 9.664, 14.44], [3.163, 4.462, 7.117], [10.232, 2.895, 9.518], [1.388, 4.743, 11.664], [6.351, 9.83, 11.302], [3.552, 1.296, 5.796], [1.809, 5.321, 6.814], [10.406, 0.402, 11.949], [9.44, 5.14, 6.364], [1.423, 5.681, 8.367], [2.34, 0.419, 6.43], [10.115, 4.54, 11.817], [8.935, 7.883, 5.695], [7.305, 10.165, 7.281], [1.658, 9.708, 10.268], [8.274, 0.985, 16.481], [4.047, 4.688, 8.509], [1.264, 8.144, 6.195], [5.156, 1.198, 7.814], [0.493, 4.634, 6.094], [6.252, 7.857, 9.655], [5.367, 0.609, 11.099], [9.211, 1.906, 10.339], [9.471, 5.82, 7.841], [0.996, 1.225, 6.024], [10.416, 8.448, 5.291], [10.017, 6.127, 12.396], [2.024, 6.709, 5.948], [6.22, 2.295, 5.686], [6.49, 9.203, 6.233], [7.465, 2.416, 8.002], [5.609, 8.139, 7.089], [10.283, 7.217, 9.992], [2.268, 9.375, 5.907], [1.299, 2.615, 9.962], [5.518, 10.246, 5.498], [4.382, 5.034, 23.796], [4.607, 9.521, 15.155], [6.866, 10.283, 22.028], [8.341, 3.284, 23.415], [3.874, 6.852, 19.615], [3.348, 1.806, 19.242], [5.245, 6.771, 18.283], [1.616, 3.28, 22.029], [4.384, 8.532, 23.792], [6.863, 3.284, 22.032], [9.588, 3.292, 21.828], [4.384, 1.533, 23.793], [0.413, 2.764, 17.088], [5.751, 5.034, 22.323], [4.341, 10.285, 21.836], [8.362, 1.914, 19.35], [7.06, 7.91, 16.612], [1.616, 6.78, 22.032], [1.942, 1.528, 23.843], [9.636, 1.536, 23.781], [3.446, 4.822, 19.654], [0.503, 5.031, 22.314], [2.387, 6.707, 18.149], [7.196, 8.535, 23.844], [1.941, 5.028, 23.844], [0.116, 8.497, 20.151], [5.21, 10.2, 18.016], [8.025, 6.998, 19.506], [1.313, 8.586, 18.153], [0.506, 8.529, 22.312], [4.338, 6.786, 21.837], [6.142, 4.784, 20.271], [0.399, 1.408, 20.226], [8.474, 5.44, 15.133], [4.012, 0.571, 16.087], [0.714, 5.446, 16.019], [6.288, 8.589, 14.892], [0.506, 1.53, 22.311], [7.197, 1.532, 23.842], [10.305, 0.399, 14.868], [10.353, 10.111, 18.03], [9.44, 0.164, 19.777], [4.168, 10.46, 19.707], [1.942, 8.532, 23.843], [3.196, 1.597, 14.559], [6.865, 6.783, 22.033], [1.619, 10.281, 22.026], [4.706, 3.271, 19.723], [8.398, 4.344, 12.305], [10.408, 5.251, 20.088], [9.634, 5.036, 23.788], [0.46, 0.873, 16.626], [9.636, 8.532, 23.784], [8.342, 6.782, 23.416], [4.336, 3.289, 21.838], [9.589, 6.784, 21.827], [7.194, 5.033, 23.846], [3.087, 3.279, 23.422], [8.342, 10.282, 23.413], [5.753, 1.533, 22.321], [9.592, 10.284, 21.827], [3.088, 10.28, 23.419], [10.242, 7.277, 18.008], [9.685, 4.219, 16.316], [7.702, 9.957, 18.903], [7.873, 3.859, 19.61], [3.088, 6.779, 23.422], [5.754, 8.534, 22.321], [6.725, 8.191, 18.62], [8.599, 4.532, 17.929], [5.662, 1.406, 20.227], [6.824, 1.172, 17.899], [9.625, 7.67, 15.432], [6.316, 3.187, 18.405], [1.364, 3.412, 19.293], [2.173, 6.384, 16.376], [2.364, 0.031, 12.64], [6.055, 5.422, 16.337], [2.239, 0.082, 17.068], [8.82, 2.949, 14.94], [5.844, 6.947, 14.08], [3.555, 5.743, 15.61], [5.4, 8.553, 20.194], [8.573, 0.832, 14.669], [2.883, 8.824, 19.471], [4.328, 5.224, 13.345], [10.399, 2.983, 12.446], [6.182, 4.06, 14.222], [7.867, 4.169, 13.932], [5.548, 1.69, 16.439], [9.766, 6.884, 19.714], [1.525, 8.042, 16.156]]}, "structure_after_r2SCAN": {"cell_angstrom": [10.5, 10.5, 29.0], "elements": "O Si O O Si Si O O O O O Si O Si O Si O O Si O O O O Si Si O Si O Si O Si O O O Si Si O O Si O O O Si O Si O Si Si Si O O O Si Si O O O Si O O O O O O O Si O O O O O O O O O Hf Hf O O O O O O O O Hf O O O O O O O Hf O O O O O O Hf Hf O O O O Hf O Hf Hf O O O Hf Hf O O O O Hf O O O Hf O Hf O O O Hf Hf Hf O Hf O Hf O Hf Hf Hf Hf O O Hf Sr O Sr Ge O Sr O O O O O Ge O Sr O O Ge O Ge O", "tags": "10000011001001100010110110111100101010111001000100110000111000100000101021221112222212211222121221111221111112211112122111212222222222111122111111111111111111111111", "positions_angstrom": [[8.307, 9.536, 9.57], [5.124, 1.172, 6.176], [5.323, 3.706, 8.514], [8.865, 1.651, 5.879], [7.66, 2.62, 6.398], [10.136, 1.412, 6.849], [8.192, 1.387, 12.72], [3.956, 0.372, 10.26], [8.237, 4.099, 6.145], [4.528, 6.225, 8.52], [0.346, 8.529, 12.225], [8.641, 9.618, 8.006], [7.549, 8.554, 5.154], [3.137, 1.335, 12.914], [2.877, 2.706, 12.067], [0.167, 6.698, 8.54], [8.772, 8.165, 7.304], [3.753, 8.69, 8.981], [2.935, 10.018, 9.351], [9.89, 0.076, 7.727], [9.917, 4.445, 10.053], [4.731, 1.039, 12.591], [0.75, 8.021, 7.744], [9.821, 7.477, 11.502], [1.03, 9.91, 11.675], [2.434, 0.303, 8.04], [7.255, 8.782, 10.539], [8.244, 7.963, 11.54], [2.169, 3.597, 10.874], [3.359, 4.32, 9.976], [5.025, 7.752, 8.564], [9.002, 6.321, 5.336], [6.076, 1.77, 10.255], [10.246, 2.674, 7.878], [9.444, 1.741, 11.76], [6.013, 2.256, 8.711], [8.074, 9.677, 14.145], [3.163, 4.462, 7.117], [10.228, 2.964, 9.464], [1.363, 4.779, 11.609], [6.284, 9.83, 11.345], [3.552, 1.296, 5.796], [1.809, 5.321, 6.814], [10.344, 0.431, 11.588], [9.44, 5.14, 6.364], [1.423, 5.681, 8.367], [2.34, 0.419, 6.43], [10.09, 4.569, 11.725], [8.935, 7.883, 5.695], [7.305, 10.165, 7.281], [1.652, 9.585, 10.217], [8.369, 1.012, 16.176], [4.047, 4.688, 8.509], [1.264, 8.144, 6.195], [5.156, 1.198, 7.814], [0.493, 4.634, 6.094], [6.222, 7.862, 9.674], [5.302, 0.628, 11.124], [9.113, 2.035, 10.191], [9.471, 5.82, 7.841], [0.996, 1.225, 6.024], [10.416, 8.448, 5.291], [10.008, 6.144, 12.374], [2.024, 6.709, 5.948], [6.22, 2.295, 5.686], [6.49, 9.203, 6.233], [7.465, 2.416, 8.002], [5.609, 8.139, 7.089], [10.249, 7.246, 9.971], [2.268, 9.375, 5.907], [1.288, 2.641, 9.906], [5.518, 10.246, 5.498], [4.397, 5.12, 23.209], [4.646, 9.334, 14.677], [6.881, 10.369, 21.442], [8.356, 3.37, 22.829], [3.885, 6.881, 19.068], [3.347, 1.859, 18.651], [5.291, 6.78, 17.785], [1.631, 3.366, 21.443], [4.399, 8.618, 23.206], [6.878, 3.371, 21.446], [9.603, 3.378, 21.241], [4.399, 1.619, 23.206], [0.665, 2.756, 16.465], [5.766, 5.12, 21.736], [4.356, 10.372, 21.249], [8.326, 1.835, 18.968], [7.04, 7.904, 16.09], [1.631, 6.866, 21.445], [1.957, 1.614, 23.256], [9.651, 1.622, 23.195], [3.441, 4.866, 19.046], [0.518, 5.117, 21.728], [2.5, 6.793, 17.496], [7.211, 8.621, 23.257], [1.956, 5.114, 23.258], [0.123, 8.621, 19.561], [5.263, 10.21, 17.519], [8.097, 6.905, 18.923], [1.415, 8.638, 17.596], [0.521, 8.616, 21.726], [4.352, 6.872, 21.251], [6.122, 4.813, 19.703], [0.448, 1.487, 19.655], [8.389, 5.35, 14.901], [4.26, 0.345, 15.722], [0.706, 5.453, 15.528], [6.417, 8.6, 14.329], [0.521, 1.616, 21.725], [7.212, 1.619, 23.256], [10.404, 0.53, 14.404], [10.6, 10.278, 17.37], [9.588, 0.163, 19.136], [4.112, 10.497, 19.15], [1.957, 8.618, 23.257], [2.906, 1.429, 14.547], [6.88, 6.869, 21.447], [1.634, 10.367, 21.44], [4.7, 3.331, 19.124], [8.385, 4.382, 12.076], [10.742, 5.478, 19.586], [9.65, 5.122, 23.202], [0.988, 0.926, 15.952], [9.651, 8.618, 23.197], [8.357, 6.868, 22.83], [4.351, 3.375, 21.251], [9.604, 6.871, 21.241], [7.209, 5.119, 23.259], [3.102, 3.366, 22.835], [8.357, 10.368, 22.827], [5.768, 1.619, 21.735], [9.607, 10.37, 21.241], [3.103, 10.366, 22.832], [10.294, 7.356, 17.455], [9.761, 4.152, 15.925], [7.819, 9.887, 18.358], [7.854, 3.761, 19.173], [3.103, 6.866, 22.835], [5.769, 8.62, 21.734], [6.8, 8.154, 18.111], [9.004, 4.338, 17.711], [5.64, 1.466, 19.647], [6.906, 1.137, 17.463], [9.599, 7.624, 15.028], [6.384, 3.201, 17.841], [1.329, 3.508, 18.719], [2.158, 6.45, 15.749], [2.243, 0.036, 12.539], [5.919, 5.529, 15.804], [2.564, -0.142, 16.773], [8.738, 2.907, 14.63], [6.046, 6.955, 13.497], [3.521, 5.837, 14.921], [5.456, 8.628, 19.627], [8.647, 0.877, 14.42], [2.899, 8.798, 19.04], [4.442, 5.402, 12.7], [10.367, 2.985, 12.31], [6.072, 4.061, 13.808], [7.77, 4.13, 13.664], [5.744, 1.539, 15.831], [9.848, 6.94, 19.149], [1.499, 8.094, 15.544]]}, "run_times": ["melt and quench of 2 cells with the learned potential PET-MAD, 64 runs (164 atoms): 3,518 to 6,139 s each on 4 vCPUs (AMD EPYC).", "r²SCAN relaxation, 128 runs (164 atoms): 112 to 991 s each on 16 vCPUs (AMD EPYC, Intel Xeon).", "HSE06 single point, 4 runs (164 atoms): 433 to 729 s each on 16 vCPUs (AMD EPYC, Intel Xeon)."]}